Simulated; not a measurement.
{"formula": "Sr3Sn2", "space_group": "P4/mbm", "property": "Bader charges", "method": {"name": "r²SCAN, with Bader's analysis of the density", "program": "our DFT code", "known_error": "In our tests on over 100 crystals, our DFT code's and VASP's mean charges of an element differed by 0.01 e in the median, and by about 0.3 e at most, in perchlorates, where our DFT code's match a calculation with all the electrons."}, "notes": ["Sites are numbered by element in the order of the structure's list, and are given only where an element's atoms differ by 0.05 e or more.", "A Bader charge is not an oxidation state: in a salt it's usually smaller, and in an alloy it also counts how the atoms share the space.", "Our own script averages the atoms' charges, and gives any maximum of the density on a bond between two like atoms of a non-metal or metalloid to those atoms.", "The values leave out spin–orbit coupling."], "caution": "Some of these results are doubtful; see the notes after them.", "structure": {"cell": {"a": 8.767, "c": 4.854}, "sites": [["Sr", "2a", 0, 0, 0], ["Sr", "4h", 0.1708, 0.6708, 0.5], ["Sn", "4g", 0.3813, 0.8813, 0]], "relaxed_in": "r²SCAN", "starting_structure": "a calculated one from the Alexandria database"}, "values": {"mean_charges_e": null}, "ground_state": {"method": "r²SCAN", "program": "our DFT code", "energy_above_hull_meV_per_atom": 73, "magnetic_order": "ferromagnetic", "kind_of_order_is_decided_in_this_method": false}, "notes_on_the_results": {"notes": ["A run for this analysis departs from the ground state's: a moment differs by 0.58 μB. So one of the two isn't converged, or they are in different states. For that reason its figures, which follow, don't count as the crystal's values.", "Bader charges, in e, as each element's mean: Sr +1.20 and Sn −1.80.", "Where an element's atoms differ, their charges by site are: Sr1 +0.98 and Sr2 +1.31.", "The atoms' regions have mean volumes, in Å³, of: Sr 26.2 and Sn 54.0.", "The remaining notes are on the crystal's structure and ground state.", "Another structure of this formula, one built by analogy with a form of Ba₃Sn₂, in space group P4_32_12, lies 46 meV per atom below the crystal.", "The magnetic order is undecided, since a rougher run with opposed spins, which are slight within the atomic spheres, ended near or below parallel spins and wasn't followed up. DFT often gives a metal weak moments that the real one lacks, so this one's may not be real."]}, "run_times": {"this_property": ["Our DFT code, r²SCAN single point with Bader charges, 2 runs (10 atoms, 250 k-points, spin-polarised): 27 to 34 s each on 16 vCPUs (AMD EPYC)."]}}